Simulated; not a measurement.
{"title": "Selective deposition: binding and first reactions of Mo(MeCp)(CO)₂(NO) [dicarbonyl(methylcyclopentadienyl)(nitrosyl)molybdenum] on amorphous Ta₂O₅ with 4.7 OH per nm²", "notation": "A star marks what is bound to the surface. MeCp is methylcyclopentadienyl, CO is carbonyl and NO is nitrosyl.", "series": [{"series": "Selective deposition: Mo(MeCp)(CO)₂(NO) [dicarbonyl(methylcyclopentadienyl)(nitrosyl)molybdenum] on each surface", "what_changes": "the surface"}, {"series": "Selective deposition: each precursor on amorphous Ta₂O₅ with 4.7 OH per nm²", "what_changes": "the precursor"}], "method": {"slab": "The slab was cut from a glass that the learned potential PET-MAD-S 1.6 quenched from the melt, and that r²SCAN+rVV10 relaxed to zero stress. Its lower part is held, and carries three split water molecules. That potential placed the water, and annealed the slab, and r²SCAN+rVV10 then chose among several forms. For this record DFT relaxed all but the 49 held atoms of the slab's 102 (Ta₂₄H₁₂O₆₆), in a periodic cell of 11.13 by 11.42 Å at 92° (1.27 nm²) that is 35 Å high.", "dft": "Plane-wave PAW DFT, with a cutoff of 540 eV (around which the plane waves fade out), the Γ point alone, Gaussian smearing of 0.01 eV and a dipole correction. Each gas is one molecule in a box, at the same cutoff. Structures were converged on r²SCAN+rVV10's own forces, to 0.03 eV/Å unless a doubt says otherwise, by our optimiser, in which a learned potential only chooses the next point. Each energy is then a single point with a search for lower electronic states, magnetic ones included. The values in HSE06-D3(BJ), optB88-vdW, rev-vdW-DF2 and ωB97M-V are such single points on r²SCAN+rVV10's structures, and not those methods' own minima or saddles.", "search_for_poses": "Poses of the whole molecule were proposed by the learned potential PET-MAD-S 1.6.0 and another learned potential, from 240 starts and by brief heating. DFT relaxed 7 of the lowest. The bound state is the lowest that stayed whole, of those and of the reactions' own starts, and a lower one may exist.", "search_for_reactions": "The sorts of reaction were chosen by rule, from the molecule's groups and the face's sites. Each was searched with the potential PET-MAD (PET-MAD-S 1.6, learned from r²SCAN without spin), with D3(BJ) added, from many docked starts at a few sites of each kind and from the lowest poses, by climbing from half-made bonds and by driving them. A second search with a learned potential proposed further paths. DFT followed the likeliest paths of the likeliest sorts, going by their tops and by how firmly their products are held. A product is its own path's, where one was joined, and a lower one may lie at another site. A saddle has a negative curvature in DFT, and was followed down on both sides. No barrier was searched for between the gas, the bound state and a path's own start. A lower path, or another reaction altogether, may exist.", "warnings": "The optimiser's points go through the program's interface for dynamics, which can warn of a trajectory's energy whenever the search jumps to an unrelated structure. A real change of electronic state at a given structure shows against its single point, and is then listed as a doubt.", "states": "All of these are r²SCAN+rVV10's, unless a key names another method. An atom's number is its place in the cell, and a bonded neighbour is any atom within about 1.3 times the sum of the covalent radii, which at a saddle can be a mere contact. Energies count from the surface before the step, with any arriving gas far away. An imaginary wavenumber is from DFT's curvature along a direction that the optimiser's model gave, so its size is a lower limit. A slab's gap and edges are those of the whole thin slab at its k-points, surface states and underside included, so they aren't the material's own. Where a molecule has no bound empty level, its LUMO is a state of its box. The dipole is the whole cell's, and is positive where its positive end is on top. Lists of vibrations hold the other atoms still, and so can give a smaller imaginary one. Positions are those of the molecule and the atoms that hold it, with the vacuum along +z."}, "known_errors": ["This method's transition states missed our check against measurements: r²SCAN+rVV10 put 18 of 19, mostly of small molecules on silicon and metals, lower against the gas than experiments do, and was off by 0.38 eV on average (76% of their mean size, or 3.7 decades in a rate at 250 °C), and rev-vdW-DF2 by 0.30 eV (59%). A second check judged r²SCAN+rVV10's mean errors by pass marks that we fixed beforehand. Its measurements are mostly of small molecules, and its desorptions mostly of weakly bound ones, near 200 K. The 55 free-energy barriers to desorption from metals were 22% off, mostly too high, which passes, but is no better than guessing one value for all (rev-vdW-DF2 was 30% off, mostly too low, and misses). Without Au and Ag r²SCAN+rVV10's error is 32%, which would miss. The 31 on bare oxides and graphite were 18% off, which passes (rev-vdW-DF2 was 29% off, and misses). The 20 prefactors of desorption were 1.5 decades off, mostly too high, which only just passes, but is no better than guessing one value for all. The 16 free-energy barriers to a first reaction on metals were 26% off, mostly too low, which misses (rev-vdW-DF2 was 26% off, mostly too low, and misses). The 14 free-energy barriers to a layer's decomposition on metals were 51% off, mostly too high, which misses, and is no better than guessing one value for all (rev-vdW-DF2 was 50% off, and misses). The worst was four times too high, in a perfect layer that left its fragments no free site, and 3 more layers gave no value. The 10 chances that a precursor reacts at a collision were 4.2 decades off, too high in 8, which misses, and is no better than guessing one value for all (rev-vdW-DF2 was 4.0 decades off, too high in 8, and misses). About half of those references are our estimates from the dose that saturates a face, whereas the calculation is for its best site. The 12 chances that H₂ or CH₄ reacts at a collision with a metal were 1.6 decades off, too high in 12, which passes (rev-vdW-DF2 was 1.0 decades off, too high in 10, and passes). The 43 full layers' densities were 27% off, which misses. On metals the outcome was right for 42 of 43 molecules that react on heating, and 18 of 27 that leave whole, which misses. Another 5 of its slowest cases hadn't ended. No rate was checked for a precursor of Mo, Ru or Hf, on a native oxide, or for any precursor on a layer.", "In r²SCAN+rVV10, 39 bound states moved by 0.02 eV on average (1% of the binding), and by 0.2 eV at most. The tops of 34 fastest reactions moved by 0.11 eV (11% of the barrier): four were lower by 0.1 to 0.5 eV, and three were higher, the worst by 0.8 and 1.2 eV. Once a slower reaction's top fell by 0.5 eV, which made it the fastest. Both searches share their potentials and their rules for sites, so they can miss the same path.", "Outside the rates, energies are electronic ones, extrapolated to no smearing, with no zero-point, thermal or entropy terms and no spin–orbit coupling. They hold for this slab and coverage, and the slab's size wasn't varied for this case.", "The face is one ideal slab, without steps, defects or impurities other than any that its description names, and it carries one such molecule in each cell.", "These are calculated steps on ideal slabs, and no forecast of whether or where a film grows, even where the methods agree. A rule that we built on such steps called 22 of 50 published cases of selective deposition rightly (44%), where always saying “no selectivity” gets 25.", "The Ta₂O₅ slab isn't in its lowest form. The values here count from the slab as it was prepared, unless they say otherwise."], "doubts": ["This is one patch of 1.3 nm² of one glass, whose sites differ from each other and from other patches'.", "Some of these results are doubtful; see the notes after them."], "binding": {"value": {"quantity": "adsorption energy, which is negative where it binds. With its sign turned it's the barrier to desorption, if none lies in the way of adsorption", "eV": {"r²SCAN+rVV10": -1.3, "HSE06-D3(BJ)": -1.53, "optB88-vdW": -1.43, "rev-vdW-DF2": -1.1, "ωB97M-V": -1.48}, "agreement": "The slab's 5 methods with dispersion agree on the sign, and span 0.43 eV, or 33% of r²SCAN+rVV10's value."}, "relaxed_poses_above_the_lowest_in_r²SCAN+rVV10_eV": "0.00, 0.05, 0.11, 0.11, 0.32, 0.37, 0.59. These are the relaxations' own energies, before any search for a lower magnetic state.", "held_by": "2 hydrogen bonds between its O and the face's H", "shortest_distances_Å": {"its O to the face's H": 1.88}, "states": {"the surface alone": {"bonded_neighbours_Å": {"H95": "O94 0.96", "H99": "O82 0.96"}, "bader_charges_e": {"H95": 0.6, "H99": 0.62}, "gap_eV": {"r²SCAN+rVV10": 3.77, "HSE06-D3(BJ)": 4.87}, "band_edges_from_the_vacuum_eV": {"r²SCAN+rVV10": {"highest_filled": -6.63, "lowest_empty": -2.87}, "HSE06-D3(BJ)": {"highest_filled": -7.41, "lowest_empty": -2.54}}, "dipole_e_Å": 0.37}, "the free molecule": {"bonded_neighbours_Å": {"Mo103": "N121 1.81, C119 1.98, C117 1.98, C108 2.35, C109 2.36, C107 2.37, C104 2.38, C105 2.40", "O122": "N121 1.17"}, "bader_charges_e": {"Mo103": 1.51, "O122": -0.44}, "homo_lumo_gap_eV": {"r²SCAN+rVV10": 2.92, "HSE06-D3(BJ)": 3.74}}, "the bound molecule": {"bonded_neighbours_Å": {"H95": "O94 0.97", "H99": "O82 0.97", "Mo103": "N121 1.80, C117 1.99, C119 1.99, C109 2.32, C108 2.33, C104 2.37, C107 2.38, C105 2.42", "O122": "N121 1.20"}, "bader_charges_e": {"H95": 0.62, "H99": 0.64, "Mo103": 1.55, "O122": -0.54, "sum over the atoms from the gas": 0.04}, "gap_eV": {"r²SCAN+rVV10": 2.5, "HSE06-D3(BJ)": 3.3}, "dipole_e_Å": -0.12}}, "vibrations": {"method": "r²SCAN+rVV10, harmonic, with imaginary wavenumbers written as negative", "moving_atoms": "C8H9MoNO3", "zero_point_energy_less_the_reactants_eV": 0.04, "wavenumbers_per_cm": [3598, 3457, 3260, 3224, 3220, 3210, 3121, 3084, 3013, 2074, 2012, 1633, 1499, 1496, 1472, 1412, 1405, 1391, 1364, 1252, 1241, 1080, 1055, 1048, 1038, 994, 941, 916, 878, 859, 835, 823, 685, 657, 643, 641, 639, 625, 617, 601, 575, 553, 514, 457, 450, 446, 444, 395, 386, 355, 347, 333, 231, 182, 139, 122, 101, 88, 82, 78, 60, 50, 46, 40, 31, 14]}, "positions_Å": "O82 8.05 15.59 17.63; O94 6.04 11.59 17.97; H95 6.64 12.07 18.55; H99 8.03 14.95 18.36; Mo103 10.96 12.49 18.62; C104 11.66 13.68 16.70; C105 12.86 13.19 17.30; C106 14.01 14.00 17.78; C107 12.79 11.77 17.28; C108 11.55 11.38 16.66; C109 10.87 12.57 16.30; H110 11.44 14.73 16.54; H111 14.71 14.17 16.95; H112 14.57 13.49 18.57; H113 13.68 14.97 18.16; H114 13.55 11.09 17.65; H115 11.25 10.37 16.44; H116 9.92 12.63 15.80; C117 10.93 10.81 19.71; O118 10.91 9.82 20.29; C119 11.74 13.48 20.16; O120 12.22 14.10 21.00; N121 9.27 12.94 19.03; O122 8.14 13.28 19.22"}, "reactions": [{"sort": "exchange of its MeCp with the face's O–H", "equation": "O–H* + Mo(MeCp)(CO)₂(NO) → O–Mo(CO)₂(NO)* + MeCpH", "outcome": "DFT joined no sound path from the reactants to the product. A further search near the proposed top found a saddle. The product has a lower form, which DFT relaxed from another start, and the way to it wasn't calculated.", "values": [{"quantity": "barrier, from the bound molecule to the highest saddle", "eV": {"r²SCAN+rVV10": 1.28, "HSE06-D3(BJ)": 1.45, "optB88-vdW": 1.16, "rev-vdW-DF2": 1.23, "ωB97M-V": 1.73}, "agreement": "The slab's 5 methods with dispersion span 0.57 eV, or 45% of r²SCAN+rVV10's value."}, {"quantity": "energy of the highest saddle, from the reactants apart", "eV": {"r²SCAN+rVV10": -0.02, "HSE06-D3(BJ)": -0.08, "optB88-vdW": -0.27, "rev-vdW-DF2": 0.13, "ωB97M-V": 0.25}, "agreement": "The slab's 5 methods with dispersion disagree on the sign, and span 0.52 eV."}, {"quantity": "reaction energy with the by-product in the gas, from the reactants apart", "eV": {"r²SCAN+rVV10": -0.39, "HSE06-D3(BJ)": -0.36, "optB88-vdW": -0.48, "rev-vdW-DF2": -0.26, "ωB97M-V": -0.32}, "agreement": "The slab's 5 methods with dispersion agree on the sign, and span 0.22 eV, or 56% of r²SCAN+rVV10's value."}, {"quantity": "the same, with the product in its settled form", "eV": {"r²SCAN+rVV10": -0.67, "HSE06-D3(BJ)": -0.68, "optB88-vdW": -0.75, "rev-vdW-DF2": -0.52, "ωB97M-V": -0.67}, "agreement": "The slab's 5 methods with dispersion agree on the sign, and span 0.23 eV, or 34% of r²SCAN+rVV10's value."}], "notes": ["HSE06-D3(BJ)'s values are less sure, since the program warned of the saddle (dispersion reference change)."], "states": [{"state": "the saddle", "lengths_Å": {"H96–C104": 1.49, "Mo103–O79": 2.26, "O79–H96": 1.16, "Mo103–C104": 3.16, "Mo103–C105": 3.8, "Mo103–C107": 3.67, "Mo103–C108": 2.93, "Mo103–C109": 2.5}, "imaginary_wavenumber_per_cm": 943, "bonded_neighbours_Å": {"O79": "H96 1.16, Ta62 2.15, Ta77 2.19, Mo103 2.26", "H96": "O79 1.16", "Mo103": "N121 1.80, C117 1.95, C119 1.99, C109 2.50, O71 2.23, O79 2.26", "C104": "H110 1.09, C105 1.42, C109 1.46", "C105": "C107 1.40, C104 1.42, C106 1.49", "C107": "H114 1.08, C105 1.40, C108 1.41", "C108": "H115 1.08, C107 1.41, C109 1.42", "C109": "H116 1.09, C108 1.42, C104 1.46, Mo103 2.50"}, "bader_charges_e": {"O79": -1.28, "H96": 0.48, "Mo103": 1.71, "C104": -0.21, "C105": -0.03, "C107": -0.05, "C108": -0.07, "C109": -0.25}, "gap_eV": {"r²SCAN+rVV10": 1.88, "HSE06-D3(BJ)": 2.6}, "dipole_e_Å": -0.32}, {"state": "the surface after the step", "is": "a minimum", "lengths_Å": {"Mo103–O84": 2.21, "Mo103–O94": 2.26}, "bonded_neighbours_Å": {"O84": "Ta83 2.01, Ta77 2.02, Mo103 2.21", "O94": "H95 0.96, Ta77 2.04, Mo103 2.26", "Mo103": "N121 1.79, C119 1.95, C117 1.97, O100 2.20, O84 2.21, O94 2.26"}, "bader_charges_e": {"O84": -1.28, "O94": -1.25, "Mo103": 1.82}, "gap_eV": {"r²SCAN+rVV10": 2.54, "HSE06-D3(BJ)": 3.42}, "band_edges_from_the_vacuum_eV": {"r²SCAN+rVV10": {"highest_filled": -5.94, "lowest_empty": -3.4}, "HSE06-D3(BJ)": {"highest_filled": -6.45, "lowest_empty": -3.04}}, "dipole_e_Å": -0.01, "other_bonds_since_the_reactants": "O100–Mo103 formed"}, {"state": "the settled product", "bonded_neighbours_Å": {"O84": "Ta77 2.00, Ta83 2.01, Mo103 2.26", "O94": "H95 0.96, Ta77 1.90", "Mo103": "N121 1.79, C119 1.97, C117 1.98, O100 2.16, O64 2.22, O84 2.26"}, "bader_charges_e": {"O84": -1.28, "O94": -1.19, "Mo103": 1.79}, "gap_eV": {"r²SCAN+rVV10": 2.3, "HSE06-D3(BJ)": 3.16}, "dipole_e_Å": -0.22}], "vibrations_at_its_top": {"method": "r²SCAN+rVV10, harmonic, with imaginary wavenumbers written as negative", "moving_atoms": "C8H11MoNO5", "zero_point_energy_less_the_reactants_eV": -0.13, "wavenumbers_per_cm": [3633, 3562, 3520, 3205, 3188, 3161, 3143, 3098, 3058, 3002, 2069, 1944, 1694, 1516, 1494, 1474, 1440, 1411, 1395, 1362, 1340, 1260, 1225, 1190, 1093, 1062, 1049, 1011, 994, 988, 955, 910, 889, 845, 801, 764, 755, 693, 669, 655, 638, 634, 617, 615, 603, 600, 583, 553, 524, 502, 483, 476, 470, 449, 439, 422, 420, 414, 351, 319, 282, 240, 154, 147, 139, 130, 120, 112, 107, 94, 91, 83, 65, 54, 52, 42, 34, -956]}, "positions_Å": {"the saddle": "Ta62 8.08 10.27 14.12; O71 8.76 8.58 14.99; Ta77 6.27 11.87 16.00; O79 8.22 10.90 16.17; O84 6.13 9.73 15.36; H96 9.23 11.44 16.37; H102 6.48 9.22 16.11; Mo103 9.03 9.04 17.16; C104 10.71 11.61 16.44; C105 11.12 12.17 17.68; C106 10.89 13.58 18.10; C107 11.73 11.17 18.44; C108 11.75 9.98 17.69; C109 11.12 10.21 16.44; H110 10.66 12.20 15.53; H111 9.89 13.71 18.51; H112 10.99 14.26 17.25; H113 11.60 13.89 18.87; H114 12.08 11.28 19.46; H115 12.22 9.05 17.99; H116 11.31 9.63 15.54; C117 10.00 7.47 17.79; O118 10.51 6.52 18.21; C119 9.14 9.73 19.03; O120 9.12 10.07 20.12; N121 7.55 8.16 17.70; O122 6.69 7.51 18.17", "the surface after the step": "Ta62 8.25 10.15 14.17; Ta77 6.09 11.70 15.92; O79 8.12 10.86 16.11; O84 5.63 9.73 15.95; O94 5.64 11.29 17.86; H96 8.50 10.36 16.84; O100 3.83 8.52 17.17; Mo103 5.78 9.03 18.04; C117 5.30 8.76 19.94; O118 5.02 8.61 21.04; C119 6.18 7.12 18.01; O120 6.53 6.02 18.05; N121 7.49 9.20 18.54; O122 8.64 9.21 18.82"}}, {"sort": "loss of its CO to the gas", "equation": "Mo(MeCp)(CO)₂(NO) → Mo(MeCp)(CO)(NO)* + CO", "reacting_bonds": {"where_the_path's_search_began": "at an OH bonded to one Ta", "bonds_to_form": ["Mo103–O97"], "bonds_to_break": ["Mo103–C119"]}, "outcome": "One saddle was found on the path.", "doubts": ["Some of these results are doubtful; see the notes after them."], "values": [{"quantity": "barrier, from the bound molecule to the highest saddle", "eV": {"r²SCAN+rVV10": 1.38, "HSE06-D3(BJ)": 1.54, "optB88-vdW": 1.43, "rev-vdW-DF2": 1.48, "ωB97M-V": 1.25}, "agreement": "The slab's 5 methods with dispersion span 0.29 eV, or 21% of r²SCAN+rVV10's value."}, {"quantity": "energy of the highest saddle, from the reactants apart", "eV": {"r²SCAN+rVV10": 0.08, "HSE06-D3(BJ)": 0.02, "optB88-vdW": 0.0, "rev-vdW-DF2": 0.38, "ωB97M-V": -0.23}, "agreement": "The slab's 5 methods with dispersion disagree on the sign, and span 0.61 eV, about a value near zero."}, {"quantity": "reaction energy with all the products on the surface, from the reactants apart", "eV": {"r²SCAN+rVV10": -0.18, "HSE06-D3(BJ)": -0.36, "optB88-vdW": -0.27, "rev-vdW-DF2": 0.12, "ωB97M-V": -0.69}, "agreement": "The slab's 5 methods with dispersion disagree on the sign, and span 0.81 eV, or 450% of r²SCAN+rVV10's value."}, {"quantity": "reaction energy with the by-product in the gas, from the reactants apart", "eV": {"r²SCAN+rVV10": 0.04, "HSE06-D3(BJ)": -0.13, "optB88-vdW": -0.02, "rev-vdW-DF2": 0.31, "ωB97M-V": -0.47}, "agreement": "The slab's 5 methods with dispersion disagree on the sign, and span 0.78 eV, about a value near zero."}, {"quantity": "desorption energy of the by-product, which includes the surface's relaxation afterwards, with no barrier searched for", "eV": {"r²SCAN+rVV10": 0.22, "HSE06-D3(BJ)": 0.23, "optB88-vdW": 0.25, "rev-vdW-DF2": 0.19, "ωB97M-V": 0.22}, "agreement": "The slab's 5 methods with dispersion agree on the sign, and span 0.06 eV, or 27% of r²SCAN+rVV10's value."}], "states": [{"state": "the saddle", "is": "a saddle", "energy_eV": 0.08, "lengths_Å": {"Mo103–O97": 2.14, "Mo103–C119": 2.62}, "angles_deg": {"C119–Mo103–O97": 155}, "imaginary_wavenumber_per_cm": 195, "bonded_neighbours_Å": {"O97": "H98 0.97, Ta76 2.11, Mo103 2.14", "Mo103": "N121 1.78, C117 1.93, C104 2.36, C105 2.39, C109 2.43, C107 2.45, C108 2.50, C119 2.62, O97 2.14", "C119": "O120 1.14, Mo103 2.62"}, "bader_charges_e": {"O97": -1.24, "Mo103": 1.74, "C119": 1.07}, "gap_eV": {"r²SCAN+rVV10": 1.61, "HSE06-D3(BJ)": 2.44}, "dipole_e_Å": 0.3, "other_bonds_since_the_reactants": "Ta60–O122 and Ta62–O84 formed"}, {"state": "the path's end", "is": "a minimum", "energy_eV": -0.18, "lengths_Å": {"Mo103–O97": 2.13, "Mo103–C119": 3.9}, "bonded_neighbours_Å": {"O97": "H98 0.97, Ta76 2.09, Mo103 2.13", "Mo103": "N121 1.78, C117 1.93, C104 2.28, C105 2.32, C109 2.38, C107 2.40, C108 2.44, O97 2.13", "C119": "O120 1.13"}, "bader_charges_e": {"O97": -1.25, "Mo103": 1.69, "C119": 1.2}, "gap_eV": {"r²SCAN+rVV10": 1.49, "HSE06-D3(BJ)": 2.34}, "dipole_e_Å": 0.34, "other_bonds_since_the_reactants": "Ta60–O122 and Ta62–O84 formed"}, {"state": "the surface after the step", "is": "a minimum", "lengths_Å": {"Mo103–O97": 2.13}, "bonded_neighbours_Å": {"O97": "H98 0.97, Ta76 2.09, Mo103 2.13", "Mo103": "N121 1.78, C117 1.93, C104 2.28, C105 2.32, C109 2.39, C107 2.40, C108 2.44, O97 2.13"}, "bader_charges_e": {"O97": -1.25, "Mo103": 1.69}, "gap_eV": {"r²SCAN+rVV10": 1.47, "HSE06-D3(BJ)": 2.32}, "band_edges_from_the_vacuum_eV": {"r²SCAN+rVV10": {"highest_filled": -4.35, "lowest_empty": -2.88}, "HSE06-D3(BJ)": {"highest_filled": -4.86, "lowest_empty": -2.53}}, "dipole_e_Å": 0.37, "other_bonds_since_the_reactants": "Ta60–O122 and Ta62–O84 formed"}], "notes_on_the_results": {"doubts": ["By the path's start, Ta62–O84 formed too. The energies include that."]}}, {"sort": "scission of its Mo–MeCp bond", "equation": "Mo(MeCp)(CO)₂(NO) → Mo(CO)₂(NO)* + MeCp*", "reacting_bonds": {"where_the_path's_search_began": "with the molecule's Mo brought to an OH bonded to one Ta, and its C to a Ta atom bonded to five O, across the bond between those", "bonds_to_form": ["Mo103–O82", "C104–Ta72"], "bonds_to_break": ["Mo103–C104", "Mo103–C105", "Mo103–C107", "Mo103–C108", "Mo103–C109"], "bonds_free_to_break_or_stay": ["O82–Ta72"]}, "outcome": "Three saddles were found on the path. The product has a lower form, which a learned potential found and DFT relaxed, and the way to it wasn't calculated. The reaction energy is that form's.", "doubts": ["Some of these results are doubtful; see the notes after them."], "values": [{"quantity": "barrier, from the bound molecule to the highest saddle", "eV": {"r²SCAN+rVV10": 1.86, "HSE06-D3(BJ)": 1.97, "optB88-vdW": 1.91, "rev-vdW-DF2": 1.94, "ωB97M-V": 2.24}, "agreement": "The slab's 5 methods with dispersion span 0.38 eV, or 20% of r²SCAN+rVV10's value."}, {"quantity": "energy of the highest saddle, from the reactants apart", "eV": {"r²SCAN+rVV10": 0.56, "HSE06-D3(BJ)": 0.45, "optB88-vdW": 0.48, "rev-vdW-DF2": 0.84, "ωB97M-V": 0.76}, "agreement": "The slab's 5 methods with dispersion agree on the sign, and span 0.39 eV, or 70% of r²SCAN+rVV10's value."}, {"quantity": "reaction energy with all the products on the surface, from the reactants apart", "eV": {"r²SCAN+rVV10": -0.45, "HSE06-D3(BJ)": -0.47, "optB88-vdW": -0.47, "rev-vdW-DF2": -0.1, "ωB97M-V": -0.32}, "agreement": "The slab's 5 methods with dispersion agree on the sign, and span 0.37 eV, or 82% of r²SCAN+rVV10's value."}], "notes": ["HSE06-D3(BJ)'s values are less sure, since the program warned of saddle 2, saddle 3 and the settled product (dispersion reference change)."], "states": [{"state": "saddle 3", "is": "a saddle", "energy_eV": 0.56, "lengths_Å": {"Mo103–O82": 2.13, "C104–Ta72": 2.34, "Mo103–C104": 4.11, "Mo103–C105": 4.36, "Mo103–C107": 3.93, "Mo103–C108": 3.42, "Mo103–C109": 3.55, "O82–Ta72": 2.05}, "angles_deg": {"C104–Mo103–O82": 40, "C105–Mo103–O82": 33, "C107–Mo103–O82": 48, "C108–Mo103–O82": 65, "C109–Mo103–O82": 60, "Ta72–O82–Mo103": 111, "Mo103–C104–Ta72": 57, "O82–Ta72–C104": 80}, "imaginary_wavenumber_per_cm": 29, "bonded_neighbours_Å": {"Ta72": "O66 1.89, O68 1.90, O56 1.93, O82 2.05, O63 2.22, C104 2.34", "O82": "H99 0.98, Ta72 2.05, Mo103 2.13", "Mo103": "N121 1.80, C117 1.92, C119 1.97, O82 2.13, O63 2.35", "C104": "H110 1.09, C109 1.45, C105 1.46, Ta72 2.34", "C105": "C107 1.38, C104 1.46, C106 1.49", "C107": "H114 1.08, C105 1.38, C108 1.43", "C108": "H115 1.08, C109 1.38, C107 1.43", "C109": "H116 1.08, C108 1.38, C104 1.45"}, "bader_charges_e": {"Ta72": 2.89, "O82": -1.26, "Mo103": 1.71, "C104": -0.33, "C105": -0.06, "C107": -0.1, "C108": -0.06, "C109": -0.11, "sum over the atoms from the gas": 0.24}, "gap_eV": {"r²SCAN+rVV10": 2.32, "HSE06-D3(BJ)": 3.05}, "dipole_e_Å": 0.21, "other_bonds_since_the_reactants": "O63–Mo103 formed"}, {"state": "the settled product", "bonded_neighbours_Å": {"Ta72": "O56 1.94, O66 1.94, O68 1.97, O63 2.06, O82 2.06, C104 2.28", "O82": "H99 0.98, Ta72 2.06, Mo103 2.27", "Mo103": "N121 1.80, C117 1.96, C119 1.98, O81 2.18, O97 2.27, O82 2.27", "C104": "H110 1.09, C109 1.46, C105 1.46, Ta72 2.28", "C105": "C107 1.38, C104 1.46, C106 1.49", "C107": "H114 1.08, C105 1.38, C108 1.43", "C108": "H115 1.08, C109 1.37, C107 1.43", "C109": "H116 1.08, C108 1.37, C104 1.46"}, "bader_charges_e": {"Ta72": 2.9, "O82": -1.26, "Mo103": 1.77, "C104": -0.35, "C105": -0.06, "C107": -0.09, "C108": -0.04, "C109": -0.11}, "gap_eV": {"r²SCAN+rVV10": 1.99, "HSE06-D3(BJ)": 2.75}, "dipole_e_Å": -0.16}], "notes_on_the_results": {"doubts": ["At saddle 3 none of the step's own bonds is clearly forming or breaking: each is either well beyond a bond's length or little changed by the unstable mode, in which O120 moves most. So it's either a very loose saddle or that of another motion on the way, such as a group's turning. Values that rest on it are this path's, and a better path may lie lower."]}}], "rates": {"about": "Rates are by transition-state theory, from each named method's energies on r²SCAN+rVV10's structures, with a value for each temperature. The spread is the range of the methods' logarithms. rev-vdW-DF2 and optB88-vdW are close kin, so their agreement shows little. Gases are ideal, with their translation, rigid rotation, symmetry number and spin. Calculated vibrations are r²SCAN+rVV10's harmonic ones, of the whole molecule and of the surface's light atoms that it engages. A small imaginary one counts as real, and any under 50 cm⁻¹ is raised to that. Estimated vibrations come from a rule of ours, which turns a gas's rigid motions into soft vibrations and is fitted to calculated ones, so their prefactors are only typical ones. On 919 calculated states, most of them outside that fit, it misses the free energy's thermal part by 12% on average (about 13-fold in a rate at 280 °C), and by far more with bulky ligands, so it's shifted to match a like calculated state where there is one. Every site is taken to cover 0.2 nm², to match the calculated one, to ignore its neighbours and to trap each molecule that strikes it while it's empty. Desorption follows from that by detailed balance. “At once” marks a constant over kT/h, about 10¹³ s⁻¹, where this theory fails and no spread is given. A reaction's rate is how fast an unreacted site is converted for good, if that were its only reaction. A product can fall back until its by-product leaves, or until a further step uses it up, which is assumed to take a second. Only the time that a site spends unreacted is counted, so a rate can exceed that step's. The rate includes the wait for a molecule, so it can't exceed the collisions, and methods that all reach that limit may still differ on the barrier. Tunnelling, other conformers and a weakly bound molecule's free gliding are left out, so the spread isn't the whole error. These are single steps on an ideal face, and not rates of growth.", "celsius": [150, 250, 350, 450], "gas_pressure_Pa": 10, "log10_collisions_with_a_site_per_second": [4.2, 4.2, 4.1, 4.1], "the_whole_molecule": {"vibrations": "calculated", "entropy_of_adsorption_J_per_mol_K_at_250_C_and_1_bar": -211, "desorption": {"log10_prefactor_per_second_at_250_C": 19.0, "arrhenius_activation_energy_eV_at_250_C": {"r²SCAN+rVV10": 1.2, "rev-vdW-DF2": 1.0, "optB88-vdW": 1.33, "HSE06-D3(BJ)": 1.43, "ωB97M-V": 1.38}, "log10_rate_constant_per_second": {"r²SCAN+rVV10": [4.7, 7.4, 9.3, 10.6], "rev-vdW-DF2": [7.1, 9.3, 10.9, 12.0], "optB88-vdW": [3.1, 6.2, 8.2, 9.7], "HSE06-D3(BJ)": [1.9, 5.2, 7.4, 9.0], "ωB97M-V": [2.5, 5.7, 7.8, 9.3], "spread": [5.2, 4.1, 3.5, 3.0]}}, "log10_share_of_sites_taken_if_it_did_not_react": {"r²SCAN+rVV10": [-0.6, -3.3, -5.1, -6.5], "rev-vdW-DF2": [-2.9, -5.2, -6.8, -7.9], "optB88-vdW": [0.0, -2.0, -4.1, -5.6], "HSE06-D3(BJ)": [0.0, -1.1, -3.3, -4.9], "ωB97M-V": [0.0, -1.5, -3.7, -5.2], "spread": [2.9, 4.1, 3.5, 3.0]}}, "reactions": [{"equation": "O–H* + Mo(MeCp)(CO)₂(NO) → O–Mo(CO)₂(NO)* + MeCpH", "vibrations": "calculated", "over_its_transition_state_from_the_bound_molecule": {"log10_prefactor_per_second_at_250_C": 13.2, "arrhenius_activation_energy_eV_at_250_C": {"r²SCAN+rVV10": 1.14, "rev-vdW-DF2": 1.09, "optB88-vdW": 1.02, "HSE06-D3(BJ)": 1.3, "ωB97M-V": 1.59}, "log10_rate_constant_per_second": {"r²SCAN+rVV10": [-0.3, 2.2, 4.0, 5.3], "rev-vdW-DF2": [0.2, 2.7, 4.4, 5.6], "optB88-vdW": [1.1, 3.4, 5.0, 6.1], "HSE06-D3(BJ)": [-2.3, 0.7, 2.7, 4.1], "ωB97M-V": [-5.7, -2.1, 0.4, 2.1], "spread": [6.8, 5.5, 4.6, 4.0]}}, "log10_chance_that_a_colliding_molecule_reacts_before_it_leaves": {"r²SCAN+rVV10": [-5.0, -5.2, -5.2, -5.3], "rev-vdW-DF2": [-6.8, -6.6, -6.5, -6.3], "optB88-vdW": [-2.0, -2.8, -3.2, -3.5], "HSE06-D3(BJ)": [-4.3, -4.6, -4.7, -4.8], "ωB97M-V": [-8.2, -7.8, -7.4, -7.2], "spread": [6.2, 5.0, 4.2, 3.7]}, "log10_rate_per_site_per_second_if_it_were_the_only_reaction": {"r²SCAN+rVV10": [-0.9, -1.0, -1.1, -1.2], "rev-vdW-DF2": [-2.6, -2.5, -2.4, -2.3], "optB88-vdW": [1.1, 1.4, 0.9, 0.6], "HSE06-D3(BJ)": [-2.3, -0.4, -0.6, -0.8], "ωB97M-V": [-5.7, -3.6, -3.3, -3.1], "spread": [6.8, 5.0, 4.2, 3.7]}}, {"equation": "Mo(MeCp)(CO)₂(NO) → Mo(MeCp)(CO)(NO)* + CO", "vibrations": "calculated and estimated", "over_its_transition_state_from_the_bound_molecule": {"log10_prefactor_per_second_at_250_C": 12.3, "log10_rate_constant_per_second": {"r²SCAN+rVV10": [-4.1, -0.9, 1.2, 2.7], "rev-vdW-DF2": [-5.3, -1.9, 0.4, 2.0], "optB88-vdW": [-4.6, -1.4, 0.8, 2.4], "HSE06-D3(BJ)": [-6.0, -2.5, -0.1, 1.6], "ωB97M-V": [-2.5, 0.3, 2.3, 3.7], "spread": [3.5, 2.8, 2.4, 2.1]}}, "log10_rate_per_site_per_second_if_it_were_the_only_reaction": {"r²SCAN+rVV10": [-4.6, -4.2, -3.9, -3.7], "rev-vdW-DF2": [-8.1, -7.1, -6.4, -5.8], "optB88-vdW": [-4.7, -3.4, -3.3, -3.2], "HSE06-D3(BJ)": [-6.0, -3.6, -3.4, -3.3], "ωB97M-V": [-2.5, -1.2, -1.4, -1.5], "spread": [5.6, 5.9, 5.0, 4.3]}}, {"equation": "Mo(MeCp)(CO)₂(NO) → Mo(CO)₂(NO)* + MeCp*", "note": "By r²SCAN+rVV10 at 150 °C its product mostly falls back, so its rate rests on the assumed further step, and would be higher if that is quicker.", "vibrations": "calculated and estimated", "over_its_transition_state_from_the_bound_molecule": {"log10_prefactor_per_second_at_250_C": 13.2, "log10_rate_constant_per_second": {"r²SCAN+rVV10": [-7.8, -3.8, -1.1, 0.9], "rev-vdW-DF2": [-8.8, -4.6, -1.8, 0.3], "optB88-vdW": [-8.5, -4.3, -1.5, 0.5], "HSE06-D3(BJ)": [-9.2, -4.9, -2.0, 0.1], "ωB97M-V": [-12.4, -7.5, -4.2, -1.8], "spread": [4.6, 3.7, 3.1, 2.7]}}, "log10_rate_per_site_per_second_if_it_were_the_only_reaction": {"r²SCAN+rVV10": [-9.1, -10.0, -10.8, -11.4], "rev-vdW-DF2": [-13.0, -13.4, -13.6, -13.8], "optB88-vdW": [-9.8, -9.9, -10.7, -11.2], "HSE06-D3(BJ)": [-10.9, -9.9, -10.6, -11.2], "ωB97M-V": [-12.6, -11.3, -11.9, -12.3], "spread": [3.9, 3.5, 3.0, 2.6]}}]}, "notes_on_the_results": {"doubts": ["D3's coefficients for Mo switch near these structures, by a step of about 0.12 eV for each such atom, so HSE06-D3(BJ)'s values are less sure."]}, "run_times": ["placing of the adsorbate's starts, by geometry alone: 5 s on 4 vCPUs (Intel Xeon).", "relaxations with a learned potential, and not DFT, 2 runs (122 atoms): 4 to 72 s each on one shared H100.", "anneals by molecular dynamics, and relaxations with a learned potential, and not DFT, 4 runs (108 to 122 atoms): 39 to 67 s each on one shared H100.", "search for poses with the learned potential PET-MAD-S 1.6.0 and D3 (122 atoms): 1,276 s on 16 vCPUs (Intel Xeon).", "r²SCAN+rVV10 relaxation, with the learned potential PET-MAD choosing the steps, 17 runs (102 to 122 atoms): 52 to 674 s each on 16 vCPUs (AMD EPYC, Intel Xeon).", "r²SCAN+rVV10 single point, with a search for lower electronic states, 22 runs (102 to 122 atoms): 96 to 2,157 s each on 16 vCPUs (AMD EPYC, Intel Xeon).", "r²SCAN+rVV10 relaxation of a molecule in the DFT code, with the learned potential PET-MAD choosing the steps (20 atoms): 102 s on 16 vCPUs (Intel Xeon).", "r²SCAN+rVV10 single point of a molecule in the DFT code, with a search for lower electronic states (20 atoms): 65 s on 16 vCPUs (AMD EPYC).", "search for the step's paths with the learned potential PET-MAD and D3(BJ), 3 runs (122 atoms): 2,961 to 8,439 s each on 32 vCPUs (AMD EPYC, Intel Xeon).", "first guesses at the step's saddles with the learned potential PET-MAD and D3(BJ), 3 runs (122 atoms): 313 to 385 s each on 16 vCPUs (Intel Xeon).", "searches for saddles and their ends with a learned potential, and not DFT, 9 runs (122 atoms): 28 to 551 s each on one shared H100.", "turning groups about their bonds, with no energies, 3 runs: 3 to 4 s each on 4 vCPUs (Intel Xeon).", "checks of the proposed structures with the learned potential PET-MAD and D3(BJ), 3 runs (122 atoms): 294 to 2,540 s each on 8 vCPUs (AMD EPYC, Intel Xeon).", "r²SCAN+rVV10 search for saddles and their ends in the DFT code, with the learned potential PET-MAD choosing the steps, 3 runs (122 atoms): 2,822 to 15,600 s each on 32 vCPUs (Intel Xeon).", "r²SCAN+rVV10 relaxation of a molecule in the DFT code, with the learned potential PET-MAD choosing the steps, 2 runs (2 to 14 atoms): 35 to 87 s each on 8 vCPUs (Intel Xeon).", "r²SCAN+rVV10 single point of a molecule in the DFT code, with a search for lower electronic states, 2 runs (2 to 14 atoms): 41 to 126 s each on 8 vCPUs (Intel Xeon).", "rev-vdW-DF2 single point of a molecule in the DFT code, with a search for lower electronic states (20 atoms): 19 s on 16 vCPUs (AMD EPYC).", "optB88-vdW single point of a molecule in the DFT code, with a search for lower electronic states (20 atoms): 22 s on 16 vCPUs (AMD EPYC).", "HSE06-D3(BJ) single point of a molecule in the DFT code, with a search for lower electronic states (20 atoms): 12 s on one H100.", "ωB97M-V single point of a molecule in the DFT code, with a search for lower electronic states (20 atoms): 24 s on one H100.", "rev-vdW-DF2 single point of a molecule in the DFT code, with a search for lower electronic states, 2 runs (2 to 14 atoms): 16 to 49 s each on 8 vCPUs (Intel Xeon).", "optB88-vdW single point of a molecule in the DFT code, with a search for lower electronic states, 2 runs (2 to 14 atoms): 17 to 55 s each on 8 vCPUs (Intel Xeon).", "HSE06-D3(BJ) single point of a molecule in the DFT code, with a search for lower electronic states, 2 runs (2 to 14 atoms): 15 to 217 s each on 8 vCPUs (Intel Xeon).", "ωB97M-V single point of a molecule in the DFT code, with a search for lower electronic states, 2 runs (2 to 14 atoms): 41 to 140 s each on 8 vCPUs (Intel Xeon).", "rev-vdW-DF2 single point, with a search for lower electronic states, 6 runs (102 to 122 atoms): 52 to 114 s each on 16 vCPUs (AMD EPYC, Intel Xeon).", "optB88-vdW single point, with a search for lower electronic states, 6 runs (102 to 122 atoms): 82 to 215 s each on 16 vCPUs (AMD EPYC, Intel Xeon).", "HSE06-D3(BJ) single point, with a search for lower electronic states (102 atoms): 20 s on one H200.", "ωB97M-V single point, with a search for lower electronic states (102 atoms): 54 s on one H200.", "rev-vdW-DF2 single points on 4 structures in the DFT code, with a search for lower electronic states (122 atoms): 503 s on 16 vCPUs (Intel Xeon).", "optB88-vdW single points on 4 structures in the DFT code, with a search for lower electronic states (122 atoms): 834 s on 16 vCPUs (Intel Xeon).", "HSE06-D3(BJ) single points on 4 structures in the DFT code, with a search for lower electronic states (122 atoms): 11,305 s on 16 vCPUs (Intel Xeon).", "ωB97M-V single points on 4 structures in the DFT code, with a search for lower electronic states (122 atoms): 26,394 s on 16 vCPUs (Intel Xeon).", "search for the lowest product with the learned potential PET-MAD and D3(BJ) (122 atoms): 517 s on 16 vCPUs (AMD EPYC).", "r²SCAN+rVV10 search near a path's top in the DFT code, with the learned potential PET-MAD choosing the steps (122 atoms): 1,005 s on 16 vCPUs (AMD EPYC).", "HSE06-D3(BJ) single point, with a search for lower electronic states, 5 runs (108 to 122 atoms): 552 to 1,650 s each on 16 vCPUs (AMD EPYC, Intel Xeon).", "a run of the DFT code that needed more memory, 3 runs (108 to 122 atoms): 1,583 to 13,198 s each on 16 vCPUs (AMD EPYC, Intel Xeon).", "ωB97M-V single point, with a search for lower electronic states, 2 runs (108 to 122 atoms): 1,127 to 3,332 s each on 32 vCPUs (AMD EPYC, Intel Xeon).", "r²SCAN+rVV10 search for saddles and their ends in the DFT code, with the learned potential PET-MAD choosing the steps, 2 runs (122 atoms): 2,350 to 7,853 s each on 16 vCPUs (AMD EPYC, Intel Xeon).", "ωB97M-V single point, with a search for lower electronic states, 3 runs (108 to 122 atoms): 2,116 to 6,456 s each on 16 vCPUs (AMD EPYC, Intel Xeon).", "rev-vdW-DF2 single points on 5 structures in the DFT code, with a search for lower electronic states (122 atoms): 441 s on 16 vCPUs (AMD EPYC).", "optB88-vdW single points on 5 structures in the DFT code, with a search for lower electronic states (122 atoms): 390 s on 16 vCPUs (AMD EPYC).", "HSE06-D3(BJ) single points on 5 structures in the DFT code, with a search for lower electronic states (122 atoms): 2,700 s on 16 vCPUs (AMD EPYC).", "ωB97M-V single points on 5 structures in the DFT code, with a search for lower electronic states (122 atoms): 20,139 s on 32 vCPUs (Intel Xeon).", "r²SCAN+rVV10 force constants by finite differences in the DFT code, 17 runs (20 to 122 atoms): 270 to 2,654 s each on 16 vCPUs (AMD EPYC, Intel Xeon).", "r²SCAN+rVV10 force constants by finite differences in the DFT code (14 atoms): 1,054 s on 8 vCPUs (Intel Xeon)."]}